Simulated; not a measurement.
{"formula": "Sc6CoAs2", "space_group": "P-62m", "property": "orbital make-up of the electronic states", "method": {"name": "r²SCAN, with Löwdin's projections of the states", "program": "our DFT code", "known_error": "In our tests on 61 crystals, our DFT code and VASP agreed within 0.05 eV on a centre and 1 point on a share nine times in ten, but another choice of orbitals often changes a share by 10 to 60% of itself, and typically moves a centre by 0.1 eV, or by 0.3 for an early metal's d and 0.7 for a metal's p."}, "notes": ["Our DFT code projects the states on free atoms' orbitals, made orthogonal by Löwdin's method, and our own script averages over energy, so counts and shares are approximate.", "A shell's centre is the mean energy of the middle 80% of its filled states, over all its element's atoms, and its marks are the means around their 10% and 90% points. Its count includes its share of the bonds, so a formally empty shell has one too.", "Energies are from the Fermi level, and states are counted down to −12 eV, or −17 for Sc 3d, As 4s and As 4p. A shell may have gaps between its marks, so its centre is a mean and needn't be a level. Weight in a distant band can pull a mark far out, and the centre too.", "Densities of states are of both spins, and are converged to about 5%, except beside narrow peaks and in dips. Those at the Fermi level are averaged over about 0.1 eV, so beside a steep edge they take in its tail.", "The rest of the states lies in shells that aren't named, such as most elements' outer s, or in no orbital, as between the atoms. Most metals' empty p shells aren't projected on, so their neighbours' counts and shares take in part of that weight.", "The d shell of Sc is wide enough to take in part of the neighbours' states, so its weight in the filled states and at the Fermi level can be too high.", "The remaining notes are on the crystal's structure and ground state.", "r²SCAN puts the magnetic metals Cr, Fe and Co too low in energy beside many of their compounds, so one that has been made can seem unstable, most of all where that element is among its competing phases.", "r²SCAN can give a metal moments that are too large, or that the real one lacks, and can choose the wrong order."], "values": {"filled_shells": {"Sc 3d": {"electrons_per_atom": 1.9, "centre_eV": -1.71, "lower_mark_eV": -4.5, "upper_mark_eV": -0.3}, "Co 3d": {"electrons_per_atom": 7.9, "centre_eV": -1.94, "lower_mark_eV": -2.5, "upper_mark_eV": -1.0}, "As 4s": {"electrons_per_atom": 1.6, "centre_eV": -11.56, "lower_mark_eV": -12.0, "upper_mark_eV": -9.9}, "As 4p": {"electrons_per_atom": 4.1, "centre_eV": -3.62, "lower_mark_eV": -4.9, "upper_mark_eV": -1.9}}, "states_at_the_fermi_level_per_eV_per_atom": 0.54, "mean_states_per_eV_per_atom_in_ranges_from_the_fermi_level": {"−1.5 to 0 eV": 0.79, "−0.3 to 0 eV": 0.48, "0 to 0.3 eV": 0.81, "0 to 1.5 eV": 0.93}, "shares_at_the_fermi_level_percent": {"Sc 3d": 80, "Co 3d": 5, "As 4p": 2, "the rest": 12}, "states_at_the_fermi_level_per_eV_per_atom_of_its_element": {"Sc 3d": 0.65, "Co 3d": 0.26, "As 4s": 0.006, "As 4p": 0.052}}, "structure": {"cell": {"a": 7.345, "c": 3.794}, "sites": [["Sc", "3f", 0.405, 0, 0], ["Sc", "3g", 0.7556, 0, 0.5], ["Co", "1a", 0, 0, 0], ["As", "2d", "1/3", "2/3", 0.5]], "relaxed_in": "r²SCAN", "starting_structure": "a calculated one from the Open Quantum Materials Database"}, "ground_state": {"method": "r²SCAN", "program": "our DFT code", "energy_above_hull_meV_per_atom": 3, "magnetic_order": "ferromagnetic"}, "notes_on_the_results": {"notes": ["Within 1.5 eV of the Fermi level the density of states, per eV and atom and averaged over about 0.1 eV, is highest (1.55) at −1.40 eV. It stays above half of that from −1.73 to −1.23 eV, which reaches beyond those 1.5 eV. Within 1.5 eV of the Fermi level it is lowest (0.45) at −0.10 eV."]}, "run_times": {"this_property": ["Our DFT code, r²SCAN single point with density of states (9 atoms, 324 k-points, 2,057-point k-mesh for the density of states, spin-polarised): 56 s on 16 vCPUs (AMD EPYC)."]}}